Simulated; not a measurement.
{"formula": "PtSeS", "space_group": "P2_1/m", "property": "Bader charges", "method": {"name": "r²SCAN+rVV10, with Bader's analysis of the density", "program": "our DFT code", "known_error": "In our tests on over 100 crystals, our DFT code's and VASP's mean charges of an element differed by 0.01 e in the median, and by about 0.3 e at most, in perchlorates, where our DFT code's match a calculation with all the electrons."}, "notes": ["A Bader charge is not an oxidation state: in a salt it's usually smaller, and in an alloy it also counts how the atoms share the space.", "Our own script averages the atoms' charges, and gives any maximum of the density on a bond between two like atoms of a non-metal or metalloid to those atoms.", "The values leave out spin–orbit coupling."], "caution": "The crystal's structure or ground state is in some doubt; see the notes after the results.", "values": {"mean_charges_e": {"Pt": 0.34, "Se": -0.05, "S": -0.29}, "mean_basin_volumes_Å3": {"Pt": 16.9, "Se": 22.5, "S": 20.9}}, "structure": {"cell": {"a": 5.269, "b": 3.635, "c": 6.298, "beta": 90.3}, "sites": [["Pt", "2e", 0.0029, 0.25, 0.243], ["Se", "2e", 0.2472, 0.25, 0.5858], ["S", "2e", 0.7664, 0.25, 0.9174]], "relaxed_in": "r²SCAN+rVV10", "starting_structure": "a calculated one from the Alexandria database"}, "ground_state": {"method": "r²SCAN+rVV10", "program": "our DFT code", "energy_above_hull_meV_per_atom": 8, "magnetic_order": "none"}, "notes_on_the_results": {"notes": ["The remaining notes are on the crystal's structure and ground state.", "In r²SCAN+rVV10, a gap as narrow as this crystal's is often half the real one, or less."]}, "run_times": {"this_property": ["Our DFT code, r²SCAN+rVV10 single point with Bader charges (6 atoms, 300 k-points): 18 s on 4 vCPUs (AMD EPYC)."]}}